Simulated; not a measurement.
{"formula": "HoCo3Cu2", "space_group": "P6/mmm", "property": "phonon-limited electrical resistivity", "method": {"name": "Harmonic phonons and their coupling to each spin's electrons by linear response in PBEsol, without spin–orbit coupling, and then the Boltzmann equation with the spins held in the ground state's order, whose result our own script scales to the converged plasma energies", "program": "our DFT code", "known_error": "It leaves out magnons and disorder of the spins, and in our tests it gave 0.24 to 0.79 times the measured resistivities of seven magnets that are ordered at 300 K, and Fe's current a polarisation of 21%, against 77% measured in a film (arXiv:2412.20531), but no crystal in those tests has 4f moments."}, "notes": ["The mesh of phonons stands for a supercell 14 Å wide.", "The resistivity that is given without an axis is the inverse of the conductivity's mean over directions, any mean free path is a mean too, and each plasma energy a root mean square.", "Magnons and disorder of the spins are left out. They add to the resistivity and mix the two spins' currents, the more so the nearer the ordering temperature is, which isn't calculated here. The 4f electrons of Ho are held in the core, so their moments neither scatter the carriers here nor count in telling which spin is the majority.", "A magnet's phonons are interpolated plainly, with no correction from the mesh for the Fermi surface, which can put λ a fifth or more off.", "These numbers are for spins that are held in order, which can itself make directions differ. If the real crystal orders only below 300 K, or not at all, then at 300 K its current isn't polarised, and any disordered moments may scatter more than the phonons do.", "It's in PBEsol since we don't run r²SCAN's linear response on magnets.", "The remaining notes are on the crystal's structure and ground state.", "Ho is calculated as trivalent, with its 4f electrons held in the core, so their moment and levels are left out. Its PAW file is pslibrary's, regenerated with an added f projector that was set by agreement with VASP.", "r²SCAN puts the magnetic metals Cr, Fe and Co too low in energy beside many of their compounds, so one that has been made can seem unstable, most of all where that element is among its competing phases.", "r²SCAN can give a metal moments that are too large, or that the real one lacks, and can choose the wrong order."], "caution": "Some of these results are doubtful; see the notes after them.", "values": {"resistivity_300K_microohm_cm": 31, "resistivity_by_axis_300K_microohm_cm": {"a": 28, "c": 43}, "current_weighted_mean_free_path_300K_nm": 5.2, "size_of_the_currents_spin_polarisation_percent": 0, "carriers_by_spin": {"each": {"plasma_energy_eV": 2.1, "states_at_fermi_level_per_eV_per_atom": 0.41, "electron_phonon_coupling_lambda": 0.25, "transport_electron_phonon_coupling": 0.27}}}, "structure": {"cell": {"a": 4.844, "c": 4.105}, "sites": [["Ho", "1a", 0, 0, 0], ["Co", "3g", 0.5, 0, 0.5], ["Cu", "2c", "1/3", "2/3", 0]], "relaxed_in": "r²SCAN", "starting_structure": "a calculated one from the Materials Project"}, "ground_state": {"method": "r²SCAN", "program": "our DFT code", "energy_above_hull_meV_per_atom": 46, "magnetic_order_without_4f_moments": "antiferromagnetic"}, "notes_on_the_results": {"notes": ["The values aren't for the structure given, but for the one to which it relaxes again in PBEsol, where its volume is 4.3% smaller. The moments within its atoms' spheres are 25% below the ground state's.", "The two spins conduct alike along every direction, so the current isn't polarised.", "Any mean free path isn't scaled to the converged plasma energies, and its convergence wasn't checked. With an eighth of the points on the mesh for the Fermi surface, the resistivity differs by up to 15%. For any spin that carries much of the current, the full mesh's density of states is within 3% of the converged one. The phonons' own mesh wasn't refined. At q = (0.5, 0, 0) and q = (0.5, 0, 0.25) in the reciprocal axes of the cell that is given, where a distortion would double the magnetic cell, the phonons are merely interpolated, so an instability there could be missed."]}, "run_times": {"this_property": ["Our DFT code, PBEsol single point, 2 runs (12 atoms, spin-polarised): 4 s (75 k-points) and 15 s (700 k-points) on 4 vCPUs (AMD EPYC).", "Our DFT code, PBEsol relaxation (12 atoms, 320 k-points, spin-polarised, 6 steps): 41 s on 16 vCPUs (Intel Xeon).", "Our DFT code, PBEsol DFPT electron–phonon coupling with its ground state and Boltzmann resistivity (12 atoms, 144 k-points, 18-point q-mesh, 3,888-point fine k- and q-mesh, spin-polarised): 80 min on 60 vCPUs (Intel Xeon).", "Together these used 80 vCPU-hours."]}}